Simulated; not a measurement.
{"property": "capture of carriers at a defect's level", "host": "β-Si₃N₄", "formula": "Si3N4", "space_group": "P6_3/m", "defect": "Al on a site of Si next to an interstitial O", "symbol": "Al_Si–O_i", "level": "(-2/-3)", "method": "Every value is calculated by DFT, and not measured, in our plane-wave PAW DFT code. Each is under its method's name: the screened hybrid HSE06; DD-r²SCAN, which is r²SCAN with a share of 1/ε∞ = 0.248 of unscreened exact exchange; the middle-range hybrid HISS; or plain r²SCAN, whose gap is too narrow. The cell has 168 sites, on r²SCAN's lattice, with one mean-value k-point and smooth cutoffs centred on 510 eV (HSE06 and HISS) and 540 eV (DD-r²SCAN and r²SCAN). Each charge's start came from a search of many sites, shapes and spins in r²SCAN and HSE06, on an earlier build. HSE06 relaxed those starts. To find two states that a downhill path joins, one charge's structure is then given the other charge and relaxed. Each method relaxed both states at those spins, and followed each along the line through the minima, with closed shells kept unpolarised. Lower electronic states were searched for at both minima's structures, and not at the other points. The points take a looser SCF tolerance than the default, which moved a test's energy by under 0.2 meV. Where the carrier leaves its orbital on the defect, the difference of the two curves is extended as a straight line. Levels have Kumagai and Oba's correction (Phys. Rev. B 89, 195205), and count from that method's own band edges. The ions beyond the cell are added, as a second vibration that a point charge displaces, to the relaxation energies, Huang–Rhys factors, light, barriers and cross-sections. Cross-sections follow Alkauskas, Yan and Van de Walle (Phys. Rev. B 90, 075202), on each method's anharmonic curves. All take HSE06's electron–phonon coupling with the bands within 26 meV of the edge, uncorrected for the cell's charge, and a point charge's Sommerfeld factor at HSE06's harmonic mean mass. That analysis is by our own code. There is no spin–orbit coupling, dispersion term, vibrational entropy or narrowing of the gap by vibrations.", "lab_check": {"result": "This kind missed most of the marks that were set before it was compared with measurements. Only its levels passed. The figures are HSE06's, mostly for Si, Ge and GaN, and no gate oxide or silicon nitride was checked.", "levels": "Passed in HSE06 and DD-r²SCAN, and missed in the other two. 55 of 57 were found, and missed by 0.13 eV on average (10% of the gap), and by up to 0.67. DD-r²SCAN's missed by 0.13, HISS's by 0.18 and r²SCAN's by 0.28. Differences within a host missed by 0.14 eV, which is 90% of their mean size, though those over 0.2 eV had the right sign in 93% of pairs. The only three in oxides (Ga₂O₃ and ZnO) were all about 0.4 eV too shallow (34 to 71% of their depth). HSE06's gaps of GaN and AlN are 8% too narrow, and the other hybrids' 5 to 16% too wide. Oxides' gaps may be further off.", "relaxation_energies": "Missed. 20 were too large by 0.17 eV on average (53% of the measured mean), as an offset and not a factor, and the other hybrids' were larger still. In GaN about 0.07 eV of that comes from how the measured ones are defined. Changes within a host were good to 28%, and those over 0.1 eV had the right sign in 96% of pairs. Ten phonon energies were 37% too low, largely as they leave out the ions beyond the cell.", "light": "Missed. All 16 energies were too low, by 0.45 eV on average (17%; DD-r²SCAN's missed by 12% and HISS's by 11%) and by up to 1.3 in ZnO, though changes over 0.2 eV within a host all had the right sign. Ten widths in GaN were within 11% on average, but their order was unreliable.", "cross_sections": "Missed badly. 30 of 44 got a value. The 16 that release under three times their relaxation energy were off by a median factor of 10, and by up to 10⁵. The other 14 were off by a median factor of about 6,000, and by up to 10¹⁰ or more, nearly all too low, as were all 7 at attractive centres.", "barriers": "Missed. The cross-sections' own had a value for only 11, which missed by 0.02 eV on average, or as much as their size. Of the 16 classical barriers on the curves, 8 were under 0.1 eV, and the rest were 0.12 to 2.3 eV. So a high barrier or a small cross-section here doesn't show that the real capture is slow."}, "known_error": "A random sample, of 69 levels of 25 defects, was repeated in HSE06 in a cell about twice as large, at one k-point. In gaps over 2 eV the levels moved by 0.3% of the gap on average, the relaxation energies by 1.5% of their mean and the barriers by 5% of theirs. In narrower gaps those were 1.3%, 7% and 27%, the last mostly in a few cases. Cross-sections typically moved under twofold, but at worst by over 10⁵ (in Ge). By the later, fuller set of those repeats, about one in nine distances between the minima, and one in seven Huang–Rhys factors, moved by 10% or more. Searching 26 crossings in all coordinates changed their barriers by about 20% of their mean, and lowered 5 by over 0.1 eV. In a small cell, VASP's HSE06 repeated 172 sums of the two relaxation energies to 0.3% of their mean in the wider gaps, and to 0.5% in the narrower. In one more it ended in another electronic state, and was 55% higher. A barrier that rests on an extended curve is rough. Searching 61 defects again, with three times the random moves, found a lower state at 7 of their 183 stable charges (4%).", "definitions": "Q is the mass-weighted distance along the straight line from the higher charge's minimum (x = 0) to the lower's (x = 1). A charge's relaxation energy is its energy at the other's structure above its own minimum. Its phonon energy is from the cell's curvature along Q about that minimum, and its Huang–Rhys factor counts the phonons in its relaxation. A barrier on the curves is the least classical energy at which the two states meet, with the carrier at its band's edge. Tunnelling or a crossing off the line can make a real activation energy far lower, and a repulsive centre's field adds to it. Marcus's is (released − λ)²/4λ, for the mean relaxation energy λ, where the two are within twofold. A capture is inverted if it releases more than the final charge's relaxation energy. Light's energies are vertical ones, between the level and that band's edge. They're given where they lie in the gap and both charges keep the carrier on the defect, and don't show that it glows. A width is at half height, for a Gaussian. It takes one vibration along the line for all those in the cell, and so is narrower than they would give wherever soft and stiff ones both take part. A cross-section is for direct capture by many phonons alone, into one final structure, and is the coefficient over √(3kT/m), with the density-of-states mass. It leaves out capture through excited or hydrogen-like states, other vibrations, Auger capture and light, so a real one can be far larger. The carrier is taken to be in its band, though many oxides trap holes by themselves. A host's atom between the sites, with an empty site beside it, has sometimes just swung aside by about 1 Å, with its bonds whole. A small v is a vacancy.", "notes_with_values_in_HSE06_unless_they_name_another_method": ["Some of these results are doubtful; see the notes after them."], "band_gap_eV": {"HSE06": 5.77, "DD-r²SCAN": 6.95, "HISS": 6.62, "r²SCAN": 4.99}, "level_above_valence_band_eV": {"HSE06": 3.15, "DD-r²SCAN": 3.84, "HISS": 3.75, "r²SCAN": 2.62}, "distance_between_the_minima_u½Å": {"HSE06": 2.39, "DD-r²SCAN": 2.26, "HISS": 1.94, "r²SCAN": 2.24}, "longest_move_of_an_atom_Å": {"HSE06": 0.3, "DD-r²SCAN": 0.26, "HISS": 0.22, "r²SCAN": 0.27}, "part_of_each_relaxation_energy_from_ions_beyond_the_cell_eV": 0.21, "states": [{"charge": -2, "net_spin_μB": 1, "structure_in_HSE06": "One Al lies on a 4-fold site of Si, with 4 N at 1.84 to 1.92 Å and 1 O at 2.02 Å. One O lies between the sites, with 1 Si at 1.74 Å, 1 Al at 2.02 Å and 1 N at 2.06 Å. Those two atoms are 2.02 Å apart.", "relaxation_energy_eV": {"HSE06": 1.56, "DD-r²SCAN": 1.64, "HISS": 1.54, "r²SCAN": 1.31}, "phonon_energy_meV": {"HSE06": 51, "DD-r²SCAN": 53, "HISS": 57, "r²SCAN": 51}, "Huang_Rhys_factor": {"HSE06": 28.0, "DD-r²SCAN": 29.0, "HISS": 25.0, "r²SCAN": 23.0}}, {"charge": -3, "net_spin_μB": 0, "structure_in_HSE06": "One Al lies 0.30 Å from a 4-fold site of Si, with 4 N at 1.86 to 2.00 Å and 1 O at 1.87 Å. One O lies between the sites, with 1 Si at 1.69 Å and 1 Al at 1.87 Å. Those two atoms are 1.87 Å apart. Of the host's other atoms, these have drawn together: N–Si from 3.11 to 2.06 Å.", "relaxation_energy_eV": {"HSE06": 1.65, "DD-r²SCAN": 1.69, "HISS": 1.74, "r²SCAN": 1.52}, "phonon_energy_meV": {"HSE06": 51, "DD-r²SCAN": 52, "HISS": 59, "r²SCAN": 50}, "Huang_Rhys_factor": {"HSE06": 30.0, "DD-r²SCAN": 30.0, "HISS": 27.0, "r²SCAN": 28.0}}], "electron_capture": {"reaction": "Al_Si–O_i(-2) + e⁻ → Al_Si–O_i(-3)", "centre": "repulsive", "energy_released_eV": {"HSE06": 2.61, "DD-r²SCAN": 3.11, "HISS": 2.87, "r²SCAN": 2.37}, "Marcus's_barrier_eV": {"HSE06": 0.16, "DD-r²SCAN": 0.31, "HISS": 0.23, "r²SCAN": 0.16}, "emitted_light_eV": {"HSE06": 0.97, "DD-r²SCAN": 1.41, "HISS": 1.13, "r²SCAN": 0.85}, "its_width_at_0_K_eV": {"HSE06": 0.69, "DD-r²SCAN": 0.73, "HISS": 0.81}, "absorbed_light_that_frees_the_carrier_eV": {"HSE06": 4.17, "DD-r²SCAN": 4.74, "HISS": 4.41, "r²SCAN": 3.69}, "doubts_on_the_cross_section": "A point charge overstates the repulsion of so heavy or weakly screened a carrier.", "direct_multiphonon_cross_section_at_300_K_cm²": {"HSE06": 1.7e-22, "DD-r²SCAN": 6.5e-24, "HISS": 1.1e-22, "r²SCAN": 3.3e-22}, "its_range_among_the_hybrids_in_decades": 1.4, "in_HSE06": {"coupling_eV_per_u½Å": 0.0087, "coupling_taken_at": "Al_Si–O_i(-3)", "Sommerfeld_factor_at_300_K": 1.1e-05, "coefficient_at_300_K_cm³_per_s": 2.4e-15, "cross_section_cm²": {"150 K": 3.4e-24, "450 K": 1.5e-21}, "its_activation_energy_near_300_K_eV": 0.14}}, "hole_capture": {"reaction": "Al_Si–O_i(-3) + h⁺ → Al_Si–O_i(-2)", "centre": "attractive", "energy_released_eV": {"HSE06": 3.15, "DD-r²SCAN": 3.84, "HISS": 3.75, "r²SCAN": 2.62}, "barrier_rests_on_an_extended_curve_in": "HSE06, DD-r²SCAN, HISS and r²SCAN", "barrier_on_the_curves_eV": {"HSE06": "0.6 to 0.9, by where the extension begins", "DD-r²SCAN": "0.9 to 2.2, by where the extension begins", "r²SCAN": "0.4 to 0.8, by where the extension begins"}, "Marcus's_barrier_eV": {"HSE06": 0.38, "DD-r²SCAN": 0.71, "HISS": 0.68, "r²SCAN": 0.25}, "emitted_light_eV": {"HSE06": 1.6, "DD-r²SCAN": 2.21, "HISS": 2.21, "r²SCAN": 1.3}, "its_width_at_0_K_eV": {"HSE06": 0.59, "DD-r²SCAN": 0.65, "HISS": 0.69, "r²SCAN": 0.51}, "absorbed_light_that_frees_the_carrier_eV": {"HSE06": 4.8, "DD-r²SCAN": 5.54, "HISS": 5.5, "r²SCAN": 4.14}, "doubts_on_the_cross_section": "An attractive centre often captures much faster through its hydrogen-like states.", "direct_multiphonon_cross_section_at_300_K_cm²": {"HISS": 3.5e-22}, "in_HSE06": {"coupling_eV_per_u½Å": 0.012, "coupling_taken_at": "Al_Si–O_i(-2)", "Sommerfeld_factor_at_300_K": 62.0}}, "agreement_between_methods": {"the_level_lies": {"in the gap's upper half": "HSE06, DD-r²SCAN, HISS and r²SCAN"}, "the_electron's_capture_is": {"inverted": "HSE06, DD-r²SCAN, HISS and r²SCAN"}, "the_hole's_capture_is": {"inverted": "HSE06, DD-r²SCAN, HISS and r²SCAN"}, "range_of_λ_among_the_hybrids_as_percent_of_its_mean": 4}, "atoms_in_HSE06": {"orbital_that_takes_the_carrier": "By Löwdin's projections at x = 0.5 and one k-point, which can make like atoms differ, it has 55% on O1 (mostly p) and 30% on N3 (mostly p), and 1% on the half of the atoms that is furthest from the defect.", "bonds_and_near_distances_that_change_most_Å_from_-2_to_-3": ["N3–Si2 2.623 → 2.056", "O1–N3 2.06 → 2.32", "N7–Si2 1.777 → 2.007", "Al1–O1 2.025 → 1.875", "N3–Al1 1.891 → 1.973", "N4–Al1 1.921 → 1.996", "Si1–O1 1.744 → 1.687"], "columns": "atom | place at x = 0, in Å from the defect's middle | move to x = 1, in Å | moments at x = 0 and 1, in μB | Bader charges likewise", "nearest_atoms": ["Al1 | 0.69 -0.58 0.46 | -0.07 0.08 -0.06 | 0.01 0.00 | 2.52 2.52", "O1 | -0.69 0.58 -0.46 | -0.01 -0.03 0.07 | 0.54 0.00 | -1.23 -1.66", "Si1 | 0.45 1.84 -0.87 | -0.06 -0.08 0.02 | 0.02 0.00 | 3.21 3.19", "N1 | -0.61 -1.88 0.55 | 0.02 -0.02 0.01 | 0.00 0.00 | -2.40 -2.39", "N2 | 0.77 0.35 2.07 | 0.00 0.01 0.00 | 0.00 0.00 | -2.40 -2.40", "N3 | 1.24 0.27 -1.13 | 0.25 0.09 0.00 | 0.33 0.00 | -2.08 -2.38", "N4 | 2.21 -1.76 0.54 | -0.03 0.01 -0.01 | 0.00 0.00 | -2.38 -2.37", "N5 | -0.15 2.68 0.62 | 0.00 0.03 0.01 | 0.01 0.00 | -2.36 -2.37", "Si2 | 3.49 1.60 -0.92 | -0.25 -0.16 -0.04 | 0.01 0.00 | 3.17 3.15", "N6 | 3.66 0.66 -2.39 | 0.08 -0.02 -0.06 | 0.02 0.00 | -2.39 -2.40", "N7 | 4.94 2.64 -0.92 | -0.07 -0.03 -0.01 | 0.00 0.00 | -2.39 -2.34"]}, "curves_in_HSE06": {"columns": "x | Q in u½Å | the cell's energy in eV above its own minimum, of Al_Si–O_i(-2) | of Al_Si–O_i(-3). Brackets mark a point that the curve leaves out, as one charge's electrons are changing their state there or before it, and a dash one that wasn't obtained.", "points": ["-1.09 | -2.61 | 2.624 | 6.735", "-0.83 | -1.98 | 1.421 | 5.027", "-0.56 | -1.34 | 0.620 | 3.590", "-0.29 | -0.71 | 0.162 | 2.427", "0.00 | 0.00 | 0.000 | 1.439", "0.25 | 0.60 | 0.104 | 0.819", "0.50 | 1.20 | 0.392 | 0.376", "0.75 | 1.80 | 0.824 | 0.100", "1.00 | 2.39 | 1.350 | 0.000", "1.30 | 3.12 | (2.014) | 0.184", "1.53 | 3.66 | – | 0.656", "1.73 | 4.15 | – | 1.468", "1.91 | 4.58 | – | 2.681"]}, "host_crystal": {"primitive_cell_Å": ["0.0000 0.0000 -2.9061", "3.8027 -6.5865 0.0000", "-7.6055 0.0000 0.0000"], "supercell_matrix": [[0, 2, 1], [0, 1, -1], [-4, -1, 0]], "nearest_image_Å": 13.2, "means_over_directions_in_r²SCAN": {"optical_permittivity": 4.02, "static_permittivity": 7.75, "mean_longitudinal_optical_phonon_meV": 130}, "masses_of_one_band_and_valley_in_HSE06": {"electron": {"density_of_states": 0.71, "harmonic_mean": 0.47}, "hole": {"density_of_states": 1.0, "harmonic_mean": 0.96}}}, "notes_on_the_results": {"notes_with_values_in_HSE06_unless_they_name_another_method": ["Al_Si–O_i(-2) is never the lowest charge (a negative U), by at least 0.34 eV: -1 and -3 are equal at 2.97 eV from the valence band's edge.", "This Al_Si–O_i(-3) lies 0.52 eV above the lowest that was found at that charge, and so is metastable. The level between the two charges' lowest states is at 2.63 eV from the valence band's edge.", "In the search for starts this pair at -2 and -3 lay above its separated parts at every Fermi level, so there it isn't bound, and would last only while they can't move.", "In DD-r²SCAN the range of the hole's barrier includes an extension from a point at which two orbitals seem to mix, which tends to be too high."]}, "run_times": ["HSE06 relaxation and search for lower electronic states in our DFT code, 4 runs (169 atoms): 18 to 31 s each on one H100.", "HSE06 in our DFT code: both charges' relaxations, the points of both curves, and the searches for lower electronic states (169 atoms): 135 s on one H100.", "HSE06 relaxation of the perfect supercell, and band edges in the primitive cell, in our DFT code (168 atoms): 12 s on one H200.", "HSE06 electron–phonon couplings with the band edges in our DFT code (169 atoms): 120 s on one H100.", "DD-r²SCAN in our DFT code: both charges' relaxations, the points of both curves, and the searches for lower electronic states (169 atoms): 195 s on one H100.", "DD-r²SCAN relaxation of the perfect supercell, and band edges in the primitive cell, in our DFT code (168 atoms): 16 s on one H200.", "HISS in our DFT code: both charges' relaxations, the points of both curves, and the searches for lower electronic states (169 atoms): 187 s on one H100.", "HISS relaxation of the perfect supercell, and band edges in the primitive cell, in our DFT code (168 atoms): 27 s on one H200.", "r²SCAN in our DFT code: both charges' relaxations, the points of both curves, and the searches for lower electronic states (169 atoms): 701 s on 32 vCPUs (AMD EPYC 9755).", "r²SCAN relaxation of the perfect supercell, and band edges in the primitive cell, in our DFT code (168 atoms): 9 s on 32 vCPUs (AMD EPYC)."]}